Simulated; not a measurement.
{"formula": "Ag2PtBr5", "space_group": "Cmcm", "property": "optical response and colour of a metal", "method": {"name": "r²SCAN+rVV10", "program": "dft", "known_error": "In our tests on 21 metals, its reflectance near 633 nm missed the measured one by 4 percentage points in the median, but by 19 to 28 in copper, TiN and AuAl₂, and in an earlier test by 38 in VN."}, "notes": ["The spectrum is that of independent particles, without local fields or spin–orbit coupling. The free electrons' damping isn't calculated, but taken as 0.1 eV. The transitions between bands are smeared by 0.1 eV, and their lifetimes, which would smooth peaks and dips, are left out.", "A reflectance is a flat surface's at normal incidence, and the colour is that of its mirror reflection in daylight. They and ε are means over polarisations. The film is free-standing and has that mean ε, and the sunlight is AM1.5G. The sphere is far smaller than the wavelength, and a value for a range is a mean over photon energy. The dip is the lowest clear local minimum from 390 to 750 nm, and its place is only rough.", "The lowest plasmon is taken as the first energy at which ε₁ rises through zero with an ε₂ under 2, or under 5 if that zero is sharp. The strongest peak of energy loss can lie far higher."], "caution": "Some of these results are doubtful; see the notes after them.", "values": {"unscreened_plasma_energy_of_free_electrons_eV": 2.69, "least_unscreened_plasma_energy_over_polarisations_eV": 0.18, "polarisation_of_plasmon_and_onset": "along a", "lowest_plasmon_eV": 2.33, "interband_onset_eV": 1.32, "width_of_clear_window_above_plasmon_eV": 1.24, "reflectance_percent": {"450 nm": 17, "550 nm": 23, "633 nm": 31, "650 nm": 31}, "permittivity_at_633_nm": {"ε1": 4.7, "ε2": 1.8}, "dip_in_reflectance": {"wavelength_nm": 420, "reflectance_percent": 17}, "interband_ε2": {"0.5 eV": 0.06, "0.75 eV": 0.29, "1 eV": 0.5, "1.25 eV": 0.57, "1.5 eV": 0.89, "2 eV": 1.8, "3 eV": 2.5, "5 eV": 3.3}, "colour_CIELAB": {"L*": 56, "a*": 7, "b*": 13, "C*": 15}, "sunlight_absorbed_by_an_opaque_piece_percent": 67, "daylight_through_a_10_nm_film_percent": 78, "width_of_hyperbolic_range_eV": 1.57, "absorption_of_a_small_sphere_in_water_um2_per_um3": {"400 to 700 nm": 12, "700 to 1350 nm": 13}, "mean_interband_ε2_from_800_to_2500_nm": 0.48}, "structure": {"cell": {"a": 5.462, "b": 12.267, "c": 12.863}, "sites": [["Ag", "8f", 0, 0.1889, 0.0568], ["Pt", "4c", 0, 0.7934, 0.25], ["Br", "4c", 0, 0.2931, 0.25], ["Br", "8f", 0, 0.0631, 0.6175], ["Br", "8f", 0, 0.3487, 0.6124]], "relaxed_in": "r²SCAN+rVV10", "starting_structure": "a calculated one from the Alexandria database"}, "ground_state": {"method": "r²SCAN+rVV10", "program": "dft", "energy_above_hull_meV_per_atom": 53, "magnetic_order": "none"}, "notes_on_the_results": {"notes": ["The free electrons' plasma energy is 2.69 eV (4.6 along a, 0.2 along b and 0.2 along c). The plasmon is given for light polarised along a, where the crystal conducts best. With the transitions between bands, the lowest plasmon lies at 2.33 eV, where that polarisation's ε₁ rises through zero and ε₂, with the free electrons' part, is 1.0. By axis, the lowest plasmons are: 2.33 eV along a, none under 8 eV along b and none under 8 eV along c.", "Up to 8 eV, the mean ε₂ of the transitions between bands has local peaks of 4.5 at 3.5 eV and 4.6 at 7.2 eV. For light polarised along a, the ε₂ of the transitions between bands first reaches 1 at 1.32 eV. It stays under 1 from the plasmon up to 3.57 eV, which is a clear window of 1.24 eV.", "At 633 nm, by axis, ε is −1.5 + 1.7i along a, 7.8 + 1.5i along b and 7.8 + 2.2i along c. Depending on the polarisation, it reflects 46% along a, 23% along b and 24% along c, a contrast of 23 points.", "Between 0.5 and 5 eV, a small sphere of it in water absorbs with its most prominent peak at 1.65 eV, where its cross-section for each volume is 36 μm² per μm³ and ε is −3.4 + 1.7i for the polarisation that absorbs most. The sphere's plasmon needs ε₁ near −3.5 and a small ε₂.", "From 0.3 eV, the lowest energy that is looked at, to 1.87 eV the crystal is hyperbolic: ε₁ is negative for one polarisation and positive for another, and in both larger in size than ε₂. The loss matters least at 0.75 eV, where ε is −32 + 5.4i along a, 6.4 + 0.16i along b and 6.9 + 0.32i along c. Its upper end is set by the negative ε₁, and just beyond it ε is −1.8 + 1.8i along a.", "r²SCAN+rVV10 puts the filled d bands of Ag too high, so any transitions from them begin too low, in a true metal by some tenths of an eV. Its free electrons move almost only along one direction. Such a metal often opens a gap by a Peierls distortion, which needs a larger cell or less symmetry than the relaxation allows.", "The remaining notes are on the crystal's structure and ground state.", "The crystal's relaxation moved far from the starting structure.", "In our runs, under 1% of the halogen-rich crystals that began from a measured structure were metals without moments. So the real crystal may distort, split its valences or take moments, and have a gap, though HSE06 seldom opened one in such a metal's own structure."]}, "run_times": {"this_property": ["r²SCAN+rVV10 single point with independent-particle optics (16 atoms, 180 k-points, 90-point k-mesh for the optics, 220 bands, k·p interpolation between the k-points): 95 s on 16 vCPUs (Intel Xeon)."]}}